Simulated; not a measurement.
{"formula": "CsAgMgS2", "space_group": "Cmme", "property": "refractive index and optical absorption", "method": {"name": "r²SCAN+rVV10 by independent particles, moved to HSE06's gap, without excitons, local fields, phonons or spin–orbit coupling", "program": "dft", "known_error": "In our tests on 54 crystals with direct gaps over 1.2 eV, it missed the refractive index measured below the gap by 3% on average, while Abbe numbers were about a quarter too high, and absorption near the edge was often only half the measured."}, "notes": ["The onsets share the error of HSE06's gap. In our tests on 80 compounds of Cu or Ag, HSE06 missed the measured gap by 0.35 eV on average, and was usually too narrow.", "Coordinates of k are in the reciprocal axes of the conventional cell.", "The remaining notes are on the crystal's structure and ground state.", "r²SCAN+rVV10 puts Cu's and Ag's filled d levels too high, so such a compound's gap is typically 0.6 to 1.1 eV too narrow, and can close."], "structure": {"cell": {"a": 6.165, "b": 14.066, "c": 6.169}, "sites": [["Cs", "4g", 0, 0.25, 0.2271], ["Ag", "4c", 0, 0, 0], ["Mg", "4b", 0.25, 0, 0.5], ["S", "8m", 0, 0.1048, 0.6997]], "relaxed_in": "r²SCAN+rVV10", "starting_structure": "a calculated one, made by putting other elements into a structure from the Materials Project or the Crystallography Open Database and relaxing it with the learned potential PET-OMat"}, "values": {"refractive_index_at_long_wavelengths": 2.09, "electronic_permittivity": 4.38, "refractive_index_at_589_nm": 2.18, "refractive_index_at_589_nm_by_polarisation": {"along a": 2.19, "along b": 2.14, "along c": 2.21}, "birefringence_at_long_wavelengths": 0.06, "birefringence_at_589_nm": 0.071, "abbe_number": 17, "onset_of_direct_absorption_at_1_per_μm_eV": 3.5, "onset_above_band_gap_eV": 0.24, "onset_of_direct_absorption_at_10_per_μm_eV": 4.32, "direct_absorption_at_589_nm_per_μm": 0, "efficiency_of_an_ideal_solar_cell_0.5_μm_thick_by_direct_absorption_percent": 1.5}, "ground_state": {"method": "r²SCAN+rVV10", "program": "dft", "energy_above_hull_meV_per_atom": 0, "magnetic_order": "none"}, "notes_on_the_results": {"notes": ["Every transition is moved up by 0.61 eV, which makes the least direct gap 3.28 eV, as in HSE06. The band gap in HSE06 is 3.26 eV, and without phonons nothing is absorbed between the two.", "The transition across r²SCAN+rVV10's least direct gap, at the zone-boundary point k = (0, 1, 0), is allowed: its Kane energy 2|p|²/m is 1.01 eV, as a mean over polarisations (0.00 along a, 0.00 along b and 3.0 along c).", "Some polarisation reaches 1 per μm at 3.32 eV, and at 3.73 eV all of them do, a spread of 0.41 eV. By axis, it is first reached at 3.73 eV along a, 3.65 eV along b and 3.32 eV along c.", "Up to 10 eV, the mean ε₂, smoothed by 0.1 eV, has peaks of 5.6 at 5.4 eV, 7.2 at 6.2 eV and 4.7 at 8.0 eV."]}, "run_times": {"this_property": ["HSE06 single point with band energies (10 atoms, 36 k-points, bands at 1 k-point): 7 s on 16 vCPUs (AMD EPYC).", "r²SCAN+rVV10 single point with independent-particle optics (10 atoms, 72 k-points, 99 bands, k·p interpolation between the k-points): 65 s on 4 vCPUs (Intel Xeon).", "r²SCAN+rVV10 single point with independent-particle optics (10 atoms, 72 k-points, 1 k-point for the optics, 22 empty bands): 34 s on 4 vCPUs (Intel Xeon).", "Together these used 8.5 vCPU-minutes."]}}